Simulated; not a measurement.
{"formula": "Ti3Ge", "space_group": "I4/mmm", "property": "relaxed structure and formation energy", "method": {"name": "r²SCAN", "program": "dft", "known_error": "On alloys and other crystals with few anions or none in our tests, it missed measured formation enthalpies by 0.05 eV per atom and volumes by 1.5% on average. Its competing phases and elements may have used any of our builds. Put on one zero, their energies agreed within 0.13 meV per atom in nine of ten, but about one magnetic run in fifty ended in another state."}, "notes": ["A learned potential took the relaxation's first steps, and DFT finished it. No distortion of lower symmetry was looked for, except any that an order of spins or orbitals brings, so the crystal may be unstable against one.", "The hull is built from a list of measured and predicted phases of these elements, in the same method. Most of those were relaxed by a learned potential and then loosely by DFT, which in a few left the potential's cell as it was.", "In our tests the cohesive energies of 22 transition metals missed by 0.4 eV per atom on average, and a compound carries its elements' errors in proportion.", "The states at the Fermi level are averaged over about 0.1 eV.", "A label such as Ti1 counts that element's sites, in the structure's order.", "The formation energy is relative to ω-Ti (lower in r²SCAN than its usual form) and diamond Ge.", "r²SCAN can give a metal moments that are too large, or that the real one lacks, and can choose the wrong order."], "values": {"formation_energy_eV_per_atom": -0.421, "energy_above_hull_meV_per_atom": 82, "cohesive_energy_eV_per_atom": 4.9, "band_gap_eV": 0.0, "states_at_fermi_level_per_eV_per_atom": 0.68, "unenhanced_sommerfeld_coefficient_mJ_per_K2_per_mol_of_atoms": 1.6, "density_g_per_cm3": 5.55, "volume_Å3_per_atom": 16.17, "magnetic_order": "antiferromagnetic", "kind_of_order_is_decided_in_this_method": true, "net_moment_μB_per_formula_unit": 0.0, "dimensions_of_bonding": 3, "is_polar": false, "nearest_neighbours_Å": {"Ti–Ge": 2.74, "Ti–Ti": 2.74}, "neighbours": {"Ti1": "4 Ge at 2.74 Å and 8 Ti at 2.90 Å [cuboctahedron]", "Ti2": "8 Ti (4 at 2.74 and 4 at 2.90 Å) and 4 Ge at 2.90 Å [cuboctahedron]", "Ge": "12 Ti (4 at 2.74 and 8 at 2.90 Å) [cuboctahedron]"}, "shortest_distances_of_other_pairs_Å": {"Ge–Ge": 3.88}, "lowest_mixture_of_other_formulas": [{"formula": "Ti2Ge", "space_group": "P-62m", "share_of_atoms": 0.75, "formation_energy_eV_per_atom": -0.67, "structure_is_from": "Alexandria"}, {"formula": "Ti", "share_of_atoms": 0.25}], "energy_above_that_mixture_meV_per_atom": 82}, "structure": {"cell": {"a": 3.878, "c": 8.599}, "sites": [["Ti", "2a", 0, 0, 0], ["Ti", "4d", 0, 0.5, 0.25], ["Ge", "2b", 0, 0, 0.5]], "relaxed_in": "r²SCAN", "before_relaxation": {"source": "a calculated one from the Open Quantum Materials Database", "space_group": "I4/mmm", "cell": {"a": 3.872, "c": 8.572}, "sites": [["Ti", "2a", 0, 0, 0], ["Ti", "4d", 0, 0.5, 0.25], ["Ge", "2b", 0, 0, 0.5]]}}, "notes_on_the_results": {"notes": ["Another structure of this formula, one built by analogy in space group P4_2/n, lies 76 meV per atom below the crystal. That structure has a formation energy of −0.496 eV per atom and 16.9 Å³ per atom, and is listed with 32 atoms in its primitive cell. On its own mesh of k-points, that structure's gap is zero in r²SCAN.", "Another structure of this formula, one from the Materials Project in space group I-4, lies 66 meV per atom below the crystal."]}, "run_times": {"relaxation_and_ground_state": ["The learned potential PET-MAD, first guess at the structure, which DFT may not use (4 atoms): 11 s on 4 vCPUs (AMD EPYC).", "r²SCAN single point, 8 runs: from 3 s (4 atoms, 512 k-points, light settings) to 13 s (8 atoms, 256 k-points, spin-polarised, light settings) on 4 vCPUs (AMD EPYC), summing to 61 s.", "r²SCAN single point, 2 runs (spin-polarised): 14 s (16 atoms, 144 k-points, light settings) and 31 s (8 atoms, 1,728 k-points) on 16 vCPUs (AMD EPYC).", "r²SCAN relaxation (4 atoms, 600 k-points, spin-polarised, 5 steps): 16 s on 4 vCPUs (AMD EPYC).", "r²SCAN relaxation, 2 runs (spin-polarised): 15 s (8 atoms, 288 k-points, 5 steps) and 22 s (4 atoms, 3,456 k-points, 4 steps) on 16 vCPUs.", "r²SCAN single point with band energies (8 atoms, 1,728 k-points, bands at 429 k-points, spin-polarised): 54 s on 16 vCPUs (AMD EPYC).", "Together these used 42 vCPU-minutes."]}}